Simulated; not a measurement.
{"series": "Binding of HO₂⁻, to give Co(II) with n × peroxide, at a net charge of +2 − n", "what_changes": "the number of ligands, n", "about": "These values are gathered from the members' own records, and the series may have further members that aren't given here. A pair of members is compared in the methods that have both. The methods disagree on it if two put it in opposite orders, each by more than any stated margin, and it's otherwise too close to tell if one is within that margin. Signs are counted likewise. A percentage is null where the mean size is within the margin. Agreement between methods doesn't show that they're right.", "quantities": [{"quantity": "log₁₀ K of binding, with 12 outer waters", "methods_and_checks": ["Single points in def2-TZVPD and SMD water, with any CCSD(T) in a local approximation (DLPNO) and near its basis limit, on B3LYP-D4's structures and vibrations of the lowest forms that a learned potential proposed, at 25 °C. Any CCSD(T) has ωB97M-V's outer waters. All methods share their arrangements, which scatter by about 6 kJ/mol a solute, so small differences between members may be chance. Against 553 binding constants that were measured, or follow from measured constants, ωB97M-V's values with 12 outer waters were 2.5 powers of ten off on average (50% of their mean size), with a mean error of +1.8. The other methods' average misses were: PBE0-D3(BJ) 3.3, r²SCAN-D4 2.9, CCSD(T) 2.5 (on 131). Between like-charged cases that differ only in the ion or the ligand, the 2741 changes were off by 67% of their measured mean size, and 92% of the 1754 of a power of ten or more had the right sign. Within one oxidation state, the 2708 changes were off by 67% of their measured mean size, and 92% of the 1736 of a power of ten or more had the right sign. The check of ωB97M-V, whose marks were 2 powers of ten, 50% and 85%, was missed."], "members": [{"member": "n = 1", "note": "[Co(H₂O)₆]²⁺ + HO₂⁻ ⇌ [Co(HO₂)(H₂O)₅]⁺ + H₂O.", "ωB97M-V": 5.6, "PBE0-D3(BJ)": 5.9, "r²SCAN-D4": 6.7}, {"member": "n = 2", "note": "[Co(HO₂)(H₂O)₅]⁺ + HO₂⁻ ⇌ [Co(HO₂)₂(H₂O)₃] + 2 H₂O.", "ωB97M-V": -0.2, "PBE0-D3(BJ)": 1.7, "r²SCAN-D4": 1.9}, {"member": "n = 3", "note": "[Co(HO₂)₂(H₂O)₃] + HO₂⁻ ⇌ [Co(HO₂)₃(H₂O)₃]⁻.", "ωB97M-V": 5.6, "PBE0-D3(BJ)": 3.4, "r²SCAN-D4": 4.2}], "agreement": {"margin": 0.5, "all methods": {"on_each_member's_sign": {"agree": 2, "disagree": 0, "too_close_to_tell": 1}, "on_each_pair's_order": {"agree": 2, "disagree": 0, "too_close_to_tell": 1}}, "PBE0-D3(BJ) against ωB97M-V": {"on_each_member's_sign": {"agree": 2, "disagree": 0, "too_close_to_tell": 1}, "on_each_pair's_order": {"agree": 2, "disagree": 0, "too_close_to_tell": 1}, "mean_difference": 0.0, "mean_absolute_difference_as_percent_of_the_mean_size": 38.6, "mean_absolute_difference_in_changes_between_members_as_percent_of_their_mean_size": 70.7}, "r²SCAN-D4 against ωB97M-V": {"on_each_member's_sign": {"agree": 2, "disagree": 0, "too_close_to_tell": 1}, "on_each_pair's_order": {"agree": 2, "disagree": 0, "too_close_to_tell": 1}, "mean_difference": 0.6, "mean_absolute_difference_as_percent_of_the_mean_size": 40.4, "mean_absolute_difference_in_changes_between_members_as_percent_of_their_mean_size": 60.3}}}, {"quantity": "log₁₀ K of binding, with no outer waters", "methods_and_checks": ["Single points in def2-TZVPD and SMD water, with any CCSD(T) in a local approximation (DLPNO) and near its basis limit, on B3LYP-D4's structures and vibrations of the lowest forms that a learned potential proposed, at 25 °C. Each species' form was chosen by ωB97M-V, allowing for outer waters, and so needn't be its lowest without them, or in another method. Against 553 binding constants that were measured, or follow from measured constants, ωB97M-V's values with no outer waters were 9.3 powers of ten off on average (185% of their mean size), with a mean error of +9.3. The other methods' average misses were: PBE0-D3(BJ) 10.0, r²SCAN-D4 10.1, LC-ωPBE-D3(BJ) 10.4, CCSD(T) 9.1 (on 188). Between like-charged cases that differ only in the ion or the ligand, the 2741 changes were off by 121% of their measured mean size, and 93% of the 1754 of a power of ten or more had the right sign. Within one oxidation state, the 2708 changes were off by 120% of their measured mean size, and 93% of the 1736 of a power of ten or more had the right sign. The check of ωB97M-V, whose marks were 2 powers of ten, 50% and 85%, was missed."], "members": [{"member": "n = 1", "note": "[Co(H₂O)₆]²⁺ + HO₂⁻ ⇌ [Co(HO₂)(H₂O)₅]⁺ + H₂O.", "ωB97M-V": 11.0, "PBE0-D3(BJ)": 11.5, "r²SCAN-D4": 14.3, "LC-ωPBE-D3(BJ)": 11.1}, {"member": "n = 2", "note": "[Co(HO₂)(H₂O)₅]⁺ + HO₂⁻ ⇌ [Co(HO₂)₂(H₂O)₃] + 2 H₂O.", "ωB97M-V": 9.5, "PBE0-D3(BJ)": 11.5, "r²SCAN-D4": 13.6, "LC-ωPBE-D3(BJ)": 11.5}, {"member": "n = 3", "note": "[Co(HO₂)₂(H₂O)₃] + HO₂⁻ ⇌ [Co(HO₂)₃(H₂O)₃]⁻.", "ωB97M-V": 6.1, "PBE0-D3(BJ)": 4.8, "r²SCAN-D4": 6.4, "LC-ωPBE-D3(BJ)": 3.8}], "agreement": {"margin": 0.5, "all methods": {"on_each_member's_sign": {"agree": 3, "disagree": 0}, "on_each_pair's_order": {"agree": 2, "disagree": 0, "too_close_to_tell": 1}}, "PBE0-D3(BJ) against ωB97M-V": {"on_each_member's_sign": {"agree": 3, "disagree": 0}, "on_each_pair's_order": {"agree": 2, "disagree": 0, "too_close_to_tell": 1}, "mean_difference": 0.4, "mean_absolute_difference_as_percent_of_the_mean_size": 14.3, "mean_absolute_difference_in_changes_between_members_as_percent_of_their_mean_size": 67.3}, "r²SCAN-D4 against ωB97M-V": {"on_each_member's_sign": {"agree": 3, "disagree": 0}, "on_each_pair's_order": {"agree": 3, "disagree": 0}, "mean_difference": 2.57, "mean_absolute_difference_as_percent_of_the_mean_size": 28.9, "mean_absolute_difference_in_changes_between_members_as_percent_of_their_mean_size": 77.6}, "LC-ωPBE-D3(BJ) against ωB97M-V": {"on_each_member's_sign": {"agree": 3, "disagree": 0}, "on_each_pair's_order": {"agree": 2, "disagree": 0, "too_close_to_tell": 1}, "mean_difference": -0.0667, "mean_absolute_difference_as_percent_of_the_mean_size": 16.5, "mean_absolute_difference_in_changes_between_members_as_percent_of_their_mean_size": 87.8}}}, {"quantity": "the product's shortest bond from the centre to that ligand, in Å", "methods_and_checks": ["B3LYP-D4 in C-PCM water, with no outer waters. Each species' form was chosen by ωB97M-V, allowing for outer waters, and so needn't be its lowest without them, or in another method."], "members": [{"member": "n = 1", "note": "In [Co(HO₂)(H₂O)₅]⁺.", "B3LYP-D4": 1.951}, {"member": "n = 2", "note": "In [Co(HO₂)₂(H₂O)₃].", "B3LYP-D4": 1.924}, {"member": "n = 3", "note": "In [Co(HO₂)₃(H₂O)₃]⁻.", "B3LYP-D4": 1.986}]}]}